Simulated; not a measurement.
{"formula": "CsNaSeCl6", "space_group": "P312", "property": "effective masses", "method": {"name": "r²SCAN+rVV10 without spin–orbit coupling or phonons, as the bare bands' conductivity masses, averaged over each edge's carriers at 300 K", "program": "The DFT code and BoltzTraP2 26.3.1"}, "notes": ["A carrier's mass is the harmonic mean over directions.", "The distance to the next band is the least at one k-point, among the states within 0.1 eV of the edge.", "Coordinates of k are in the reciprocal axes of the conventional cell.", "The remaining notes are on the crystal's structure and ground state.", "The gap of a halide in r²SCAN+rVV10 is typically 25 to 35% too narrow, by our tests."], "caution": "Some of these results are doubtful; see the notes after them.", "structure": {"cell": {"a": 6.775, "c": 7.517}, "sites": [["Cs", "1a", 0, 0, 0], ["Na", "1d", "1/3", "2/3", 0.5], ["Se", "1f", "2/3", "1/3", 0.5], ["Cl", "6l", 0.3837, 0.0369, 0.6876]], "relaxed_in": "r²SCAN+rVV10", "starting_structure": "a calculated one from the Alexandria database"}, "values": {"electron_mass_mₑ": 6.0, "electron_masses_by_direction_mₑ": {"in the ab plane": 9.2, "along c": 3.6}, "electron_density_of_states_mass_mₑ": 7.2, "effective_density_of_conduction_states_at_300_K_per_cm3": 4.8e+20, "conduction_bottom_at": "near k = (0.33, 0.33, 0.33)", "distance_to_the_next_conduction_band_eV": 0.0, "hole_mass_mₑ": 14, "hole_masses_by_direction_mₑ": {"in the ab plane": 22, "along c": 7.7}, "hole_density_of_states_mass_mₑ": 14, "effective_density_of_valence_states_at_300_K_per_cm3": 1.3e+21, "valence_top_at": "A", "distance_to_the_next_valence_band_eV": 0.22}, "ground_state": {"method": "r²SCAN+rVV10", "program": "dft", "energy_above_hull_meV_per_atom": 83, "magnetic_order": "none"}, "notes_on_the_results": {"on_the_method": {"known_error": "We have no test on bands as narrow as its electrons' and holes', whose masses depend strongly on the functional, and whose real carriers often hop as small polarons."}}, "run_times": {"this_property": ["r²SCAN+rVV10 single point with band energies, 3 runs (9 atoms, 48 k-points): from 7 s (bands at 6 k-points) to 10 s (bands at 2 k-points) on 4 vCPUs, summing to 26 s.", "r²SCAN+rVV10 single point with band energies, 3 runs (9 atoms, 48 k-points): from 10 s (bands at 186 k-points) to 30 s (bands at 320 k-points) on 16 vCPUs, summing to 53 s.", "BoltzTraP2, band interpolation and Boltzmann transport (9 atoms, 7 bands, 185 irreducible k-points): 5 s on 4 vCPUs (AMD EPYC).", "Together these used 16 vCPU-minutes."]}}